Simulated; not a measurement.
{"formula": "Pd3Sn4", "space_group": "C2/m", "property": "relaxed structure and formation energy", "method": {"name": "r²SCAN", "program": "dft", "known_error": "On alloys and other crystals with few anions or none in our tests, it missed measured formation enthalpies by 0.05 eV per atom and volumes by 1.5% on average. Its competing phases and elements may have used any of our builds. Put on one zero, their energies agreed within 0.13 meV per atom in nine of ten, but about one magnetic run in fifty ended in another state."}, "notes": ["A learned potential took the relaxation's first steps, and DFT finished it. No distortion of lower symmetry was looked for, except any that an order of spins or orbitals brings, so the crystal may be unstable against one.", "The values with spin–orbit coupling rest on a further run, with no atom moved. All the others leave it out.", "The hull is built from a list of measured and predicted phases of these elements, in the same method. Most of those were relaxed by a learned potential and then loosely by DFT, which in a few left the potential's cell as it was.", "In our tests the cohesive energies of 22 transition metals missed by 0.4 eV per atom on average, and a compound carries its elements' errors in proportion.", "The states at the Fermi level are averaged over about 0.1 eV.", "A label such as Pd1 counts that element's sites, in the structure's order.", "The formation energy is relative to fcc Pd (ferromagnetic in r²SCAN, unlike the real metal; the moments lower that metal by about 10 meV per Pd atom) and grey Sn.", "Our list of phases has no other structure of this formula, so none was compared.", "r²SCAN puts grey tin, the reference for Sn, about 0.1 eV per atom too far below white tin, the metal (against the real difference in Mehl et al., arXiv:2010.07168). So a metal's formation energy can be about 0.1 eV too high for each Sn atom, as our fit to measured intermetallics also finds, with a wide scatter. That changes its energy above the hull only where elemental Sn is a competing phase."], "structure": {"cell": {"a": 12.745, "b": 4.234, "c": 5.51, "beta": 104.17}, "sites": [["Pd", "2a", 0, 0, 0], ["Pd", "4i", 0.2175, 0, 0.3261], ["Sn", "4i", 0.1737, 0, 0.8134], ["Sn", "4i", 0.4302, 0, 0.6778]], "relaxed_in": "r²SCAN", "before_relaxation": {"source": "a calculated one from the Alexandria database", "space_group": "C2/m", "cell": {"a": 12.832, "b": 4.261, "c": 5.591, "beta": 104.6}, "sites": [["Pd", "2a", 0, 0, 0], ["Pd", "4i", 0.219, 0, 0.3243], ["Sn", "4i", 0.1724, 0, 0.8113], ["Sn", "4i", 0.4302, 0, 0.6788]]}}, "values": {"formation_energy_eV_per_atom": -0.424, "energy_above_hull_meV_per_atom": 8, "cohesive_energy_eV_per_atom": 4.04, "band_gap_eV": 0.0, "states_at_fermi_level_per_eV_per_atom": 0.32, "unenhanced_sommerfeld_coefficient_mJ_per_K2_per_mol_of_atoms": 0.76, "density_g_per_cm3": 9.15, "volume_Å3_per_atom": 20.59, "magnetic_order": "none", "formation_energy_with_spin_orbit_eV_per_atom": -0.418, "band_gap_with_spin_orbit_eV": 0.0, "states_at_fermi_level_with_spin_orbit_per_eV_per_atom": 0.32, "dimensions_of_bonding": 3, "is_polar": false, "nearest_neighbours_Å": {"Pd–Sn": 2.66}, "neighbours": {"Pd1": "6 Sn (2 at 2.66 and 4 at 2.77 Å) and 2 Pd at 2.91 Å", "Pd2": "7 Sn at 2.74 to 2.92 Å and 3 Pd (2 at 2.84 and 1 at 2.91 Å)", "Sn1": "5 Pd (1 at 2.66, 3 at 2.74 and 1 at 2.87 Å) and 5 Sn (2 at 3.25, 2 at 3.44 and 1 at 3.53 Å)", "Sn2": "5 Pd (2 at 2.77, 2 at 2.83 and 1 at 2.92 Å) and 5 Sn (1 at 2.95 and 4 at 3.44 to 3.56 Å)"}, "lowest_mixture_of_other_formulas": [{"formula": "PdSn", "space_group": "Pnma", "share_of_atoms": 0.571, "formation_energy_eV_per_atom": -0.503, "structure_is_from": "the Materials Project"}, {"formula": "PdSn2", "space_group": "Fm-3m", "share_of_atoms": 0.429, "formation_energy_eV_per_atom": -0.338, "structure_is_by_analogy": true}], "energy_above_that_mixture_meV_per_atom": 8}, "notes_on_the_results": {"notes": ["The PdSn₂ in the mixture lies 7 meV per atom below a measured form, which is in space group I4_1/acd (COD 1536200).", "The relaxed crystal is itself among the listed phases, one built by analogy with a form of Ni₃Sn₄.", "No lower state came from starting with parallel spins."]}, "run_times": {"relaxation_and_ground_state": ["The learned potential PET-MAD, first guess at the structure, which DFT may not use (7 atoms): 11 s on 4 vCPUs (AMD EPYC).", "r²SCAN single point, 4 runs (7 atoms): from 12 s (72 k-points, spin-polarised) to 21 s (240 k-points, spin-polarised, light settings) on 4 vCPUs (AMD EPYC), summing to 65 s.", "r²SCAN single point (7 atoms, 675 k-points): 10 s on 16 vCPUs (AMD EPYC).", "r²SCAN relaxation, 2 runs (7 atoms): 12 s (280 k-points, 6 steps) and 15 s (675 k-points, 4 steps) on 16 vCPUs (AMD EPYC).", "r²SCAN single point with band energies (7 atoms, 315 k-points, bands at 433 k-points): 10 s on 16 vCPUs (AMD EPYC).", "r²SCAN single point with density of states (7 atoms, 147 k-points, 1,176-point k-mesh for the density of states): 11 s on 16 vCPUs (AMD EPYC).", "r²SCAN+SOC single point with density of states (7 atoms, 147 k-points, 1,176-point k-mesh for the density of states): 38 s on 16 vCPUs (AMD EPYC).", "Together these used 31 vCPU-minutes."]}}